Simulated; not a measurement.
{"formula": "Ba3AsN", "space_group": "C2/m", "property": "relaxed structure and formation energy", "method": {"name": "r²SCAN+rVV10", "program": "dft", "known_error": "On compounds with a large volume per atom in our tests, it missed measured formation enthalpies by 0.06 eV per atom and volumes by 1.7% on average. Its competing phases and elements may have used any of our builds. Put on one zero, their energies agreed within 0.13 meV per atom in nine of ten, but about one magnetic run in fifty ended in another state."}, "notes": ["The hull is built from a list of measured and predicted phases of these elements, in the same method. Most of those were relaxed by a learned potential and then loosely by DFT, which in a few left the potential's cell as it was.", "A label such as Ba1 counts that element's sites, in the structure's order.", "The formation energy is relative to bcc Ba, grey As and N₂ molecules.", "The gap in r²SCAN+rVV10 is typically 20 to 30% too narrow, by our tests."], "caution": "Some of these results are doubtful; see the notes after them.", "structure": {"cell": {"a": 12.582, "b": 7.268, "c": 6.623, "beta": 95.31}, "sites": [["Ba", "4i", 0.165, 0, 0.302], ["Ba", "8j", 0.0825, 0.2468, 0.7767], ["As", "4i", 0.335, 0, 0.7542], ["N", "2a", 0, 0, 0], ["N", "2c", 0, 0, 0.5]], "relaxed_in": "r²SCAN+rVV10", "before_relaxation": {"source": "a calculated one from the Alexandria database", "space_group": "C2/m", "cell": {"a": 12.848, "b": 7.435, "c": 6.878, "beta": 98.33}, "sites": [["Ba", "4i", 0.1652, 0, 0.3262], ["Ba", "8j", 0.0818, 0.2441, 0.7902], ["As", "4i", 0.335, 0, 0.7636], ["N", "2a", 0, 0, 0], ["N", "2c", 0, 0, 0.5]]}}, "values": {"formation_energy_eV_per_atom": -1.071, "energy_above_hull_meV_per_atom": 0, "cohesive_energy_eV_per_atom": 3.98, "band_gap_eV": 1.2, "gap_is_direct": true, "least_direct_gap_eV": 1.2, "density_g_per_cm3": 5.52, "volume_Å3_per_atom": 30.15, "magnetic_order": "none", "dimensions_of_bonding": 3, "is_polar": false, "nearest_neighbours_Å": {"Ba–N": 2.56, "Ba–As": 3.52}, "neighbours": {"Ba1": "2 N at 2.56 and 2.75 Å (77° apart), 3 As (1 at 3.52 and 2 at 3.65 Å) and 2 Ba at 3.59 Å [1 more As at 4.38 Å]", "Ba2": "2 N at 2.60 and 2.70 Å (77° apart), 8 Ba at 3.59 to 4.04 Å and 4 As (3 at 3.61 to 3.68 and 1 at 4.18 Å)", "As": "11 Ba (9 at 3.52 to 3.68 and 2 at 4.18 Å)", "N1": "6 Ba (4 at 2.60 and 2 at 2.75 Å)", "N2": "6 Ba (2 at 2.56 and 4 at 2.70 Å)"}, "lowest_mixture_of_other_formulas": [{"formula": "Ba20As13", "space_group": "Fdd2", "share_of_atoms": 0.508, "formation_energy_eV_per_atom": -1.345, "structure_is_from": "the Materials Project"}, {"formula": "Ba12N7", "space_group": "P2/m", "share_of_atoms": 0.43, "formation_energy_eV_per_atom": -0.672, "structure_is_from": "our own calculations"}, {"formula": "BaN2", "space_group": "C2/c", "share_of_atoms": 0.062, "formation_energy_eV_per_atom": -0.758, "structure_is_from": "the Materials Project"}], "energy_above_that_mixture_meV_per_atom": -52}, "notes_on_the_results": {"notes": ["A learned potential took the relaxation's first steps, and DFT finished it. Its relaxation looked for no distortion of lower symmetry, except any that an order of spins or orbitals brings. A separate calculation of its harmonic phonons, in the same method, gave an imaginary mode. That may mean that the crystal would distort at 0 K. These values are for the structure as given.", "Through its 3 As and 2 N, Ba1 shares faces with 4 Ba, edges with 6 Ba, and corners with 16 Ba (Ba–N/As–Ba 110 to 180°). Through its 4 As and 2 N, Ba2 shares faces with 6 Ba, edges with 6 Ba, and corners with 20 Ba (Ba–N/As–Ba 110 to 180°).", "Another structure of this formula, one built by analogy with a form of Ba₃SbN, in space group P6_3/mmc, lies 3 meV per atom above the crystal, which counts as a tie, and has nearly the same volume.", "No moments survive from a start with parallel spins.", "The band gap is direct, at Γ."]}, "run_times": {"relaxation_and_ground_state": ["The learned potential PET-MAD, first guess at the structure, which DFT may not use (10 atoms): 13 s on 4 vCPUs (AMD EPYC).", "r²SCAN+rVV10 single point (10 atoms, 36 k-points, spin-polarised): 19 s on 4 vCPUs (AMD EPYC).", "r²SCAN+rVV10 single point (10 atoms, 135 k-points): 7 s on 16 vCPUs (AMD EPYC).", "r²SCAN+rVV10 relaxation (10 atoms, 36 k-points, 7 steps): 11 s on 16 vCPUs (AMD EPYC).", "r²SCAN+rVV10 single point with band energies (10 atoms, 36 k-points, bands at 77 k-points): 9 s on 16 vCPUs (AMD EPYC).", "r²SCAN+rVV10 single point with band energies (10 atoms, 36 k-points, bands at 5 k-points): 10 s on 4 vCPUs (AMD EPYC).", "Together these used 10 vCPU-minutes."]}}